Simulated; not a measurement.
{"series": "infrared bands: on bare α-Al₂O₃(0001): a precursor of Si dissociates at its bond to NMe₂", "what_changes": "the rest of the precursor", "about": "These values are gathered from the members' own records, and the series may have further members that aren't given here. A pair of members is compared in the methods that have both. The methods disagree on it if two put it in opposite orders, each by more than any stated margin, and it's otherwise too close to tell if one is within that margin. Signs are counted likewise. A percentage is null where the mean size is within the margin. Agreement between methods doesn't show that they're right.", "quantities": [{"quantity": "the harmonic wavenumber of the mean C–H stretch of CH₃ on M, after the step, in cm⁻¹", "methods_and_checks": ["Plane-wave PAW DFT on slabs in VASP 6.6.1, with each method's force constants at its own minimum, for the atoms around the named group alone. In the quantity's name, M stands for an added group's central atom, A for one of the face's own atoms other than C, N, O or a chalcogen, and Hal for a halogen. A mean is over r²SCAN+rVV10's modes of that motion, by our code's assignment, whatever their phase or intensity, so neither it nor a highest mode need be where a member's band peaks. The other methods' modes are matched to those. Anharmonicity, which these values lack, lowers a stretch of H by about 4%, or more if it's hydrogen-bonded. Against 27 measured bands of groups on oxides and nitrides, mostly as powders or films, r²SCAN+rVV10's wavenumbers (with anharmonicity for stretches of H, and otherwise harmonic) are a median 1.5% off, or 27 cm⁻¹, with 11 too high. 25 are within 6%, and the worst is 9% off. Of 24 differences of 20 cm⁻¹ or more between like bands, 19 have the right sign, and their median error is 60%. 2 more measured bands couldn't be matched with a calculated one. 1 hadn't finished, and couldn't turn the verdict. That missed our marks, which were a median of 2.5%, nine in ten within 6%, four signs in five, and differences to 50%."], "members": [{"member": "SiMe₂(NMe₂)₂", "note": "Here it's the mean C–H stretch of CH₃ on Si. Its own record lists a doubt.", "r²SCAN+rVV10": 3064.0, "rev-vdW-DF2": 2980.0, "PBEsol": 2987.0}, {"member": "SiMe₃(NMe₂)", "note": "Here it's the mean C–H stretch of CH₃ on Si. Its own record lists a doubt.", "r²SCAN+rVV10": 3083.0, "rev-vdW-DF2": 3000.0, "PBEsol": 3021.0}], "agreement": {"margin": 10.0, "all methods": {"on_each_member's_sign": {"agree": 2, "disagree": 0}, "on_each_pair's_order": {"agree": 1, "disagree": 0}}, "rev-vdW-DF2 against r²SCAN+rVV10": {"on_each_member's_sign": {"agree": 2, "disagree": 0}, "on_each_pair's_order": {"agree": 1, "disagree": 0}, "mean_difference": -83.5, "mean_absolute_difference_as_percent_of_the_mean_size": 2.7, "mean_absolute_difference_in_changes_between_members_as_percent_of_their_mean_size": 5.3}, "PBEsol against r²SCAN+rVV10": {"on_each_member's_sign": {"agree": 2, "disagree": 0}, "on_each_pair's_order": {"agree": 1, "disagree": 0}, "mean_difference": -69.5, "mean_absolute_difference_as_percent_of_the_mean_size": 2.3, "mean_absolute_difference_in_changes_between_members_as_percent_of_their_mean_size": 78.9}}}, {"quantity": "the harmonic wavenumber of the mean umbrella of CH₃ on N, after the step, in cm⁻¹", "methods_and_checks": ["Plane-wave PAW DFT on slabs in VASP 6.6.1, with each method's force constants at its own minimum, for the atoms around the named group alone. In the quantity's name, M stands for an added group's central atom, A for one of the face's own atoms other than C, N, O or a chalcogen, and Hal for a halogen. A mean is over r²SCAN+rVV10's modes of that motion, by our code's assignment, whatever their phase or intensity, so neither it nor a highest mode need be where a member's band peaks. The other methods' modes are matched to those. Anharmonicity, which these values lack, lowers a stretch of H by about 4%, or more if it's hydrogen-bonded. Against 27 measured bands of groups on oxides and nitrides, mostly as powders or films, r²SCAN+rVV10's wavenumbers (with anharmonicity for stretches of H, and otherwise harmonic) are a median 1.5% off, or 27 cm⁻¹, with 11 too high. 25 are within 6%, and the worst is 9% off. Of 24 differences of 20 cm⁻¹ or more between like bands, 19 have the right sign, and their median error is 60%. 2 more measured bands couldn't be matched with a calculated one. 1 hadn't finished, and couldn't turn the verdict. That missed our marks, which were a median of 2.5%, nine in ten within 6%, four signs in five, and differences to 50%."], "members": [{"member": "SiMe₂(NMe₂)₂", "note": "Its own record lists a doubt.", "r²SCAN+rVV10": 1438.0, "rev-vdW-DF2": 1399.0, "PBEsol": 1377.0}, {"member": "SiMe₃(NMe₂)", "note": "Its own record lists a doubt.", "r²SCAN+rVV10": 1440.0, "rev-vdW-DF2": 1400.0, "PBEsol": 1377.0}], "agreement": {"margin": 10.0, "all methods": {"on_each_member's_sign": {"agree": 2, "disagree": 0}, "on_each_pair's_order": {"agree": 0, "disagree": 0, "too_close_to_tell": 1}}, "rev-vdW-DF2 against r²SCAN+rVV10": {"on_each_member's_sign": {"agree": 2, "disagree": 0}, "on_each_pair's_order": {"agree": 0, "disagree": 0, "too_close_to_tell": 1}, "mean_difference": -39.5, "mean_absolute_difference_as_percent_of_the_mean_size": 2.7, "mean_absolute_difference_in_changes_between_members_as_percent_of_their_mean_size": null}, "PBEsol against r²SCAN+rVV10": {"on_each_member's_sign": {"agree": 2, "disagree": 0}, "on_each_pair's_order": {"agree": 0, "disagree": 0, "too_close_to_tell": 1}, "mean_difference": -62.0, "mean_absolute_difference_as_percent_of_the_mean_size": 4.3, "mean_absolute_difference_in_changes_between_members_as_percent_of_their_mean_size": null}}}, {"quantity": "the harmonic wavenumber of the highest heavy-atom stretch of CH₃ on N, after the step, in cm⁻¹", "methods_and_checks": ["Plane-wave PAW DFT on slabs in VASP 6.6.1, with each method's force constants at its own minimum, for the atoms around the named group alone. In the quantity's name, M stands for an added group's central atom, A for one of the face's own atoms other than C, N, O or a chalcogen, and Hal for a halogen. A mean is over r²SCAN+rVV10's modes of that motion, by our code's assignment, whatever their phase or intensity, so neither it nor a highest mode need be where a member's band peaks. The other methods' modes are matched to those. Anharmonicity, which these values lack, lowers a stretch of H by about 4%, or more if it's hydrogen-bonded. Against 27 measured bands of groups on oxides and nitrides, mostly as powders or films, r²SCAN+rVV10's wavenumbers (with anharmonicity for stretches of H, and otherwise harmonic) are a median 1.5% off, or 27 cm⁻¹, with 11 too high. 25 are within 6%, and the worst is 9% off. Of 24 differences of 20 cm⁻¹ or more between like bands, 19 have the right sign, and their median error is 60%. 2 more measured bands couldn't be matched with a calculated one. 1 hadn't finished, and couldn't turn the verdict. That missed our marks, which were a median of 2.5%, nine in ten within 6%, four signs in five, and differences to 50%."], "members": [{"member": "SiMe₂(NMe₂)₂", "note": "Its own record lists a doubt.", "r²SCAN+rVV10": 1190.0, "rev-vdW-DF2": 1165.0, "PBEsol": 1192.0}, {"member": "SiMe₃(NMe₂)", "note": "Its own record lists a doubt.", "r²SCAN+rVV10": 1176.0, "rev-vdW-DF2": 1154.0, "PBEsol": 1185.0}], "agreement": {"margin": 10.0, "all methods": {"on_each_member's_sign": {"agree": 2, "disagree": 0}, "on_each_pair's_order": {"agree": 0, "disagree": 0, "too_close_to_tell": 1}}, "rev-vdW-DF2 against r²SCAN+rVV10": {"on_each_member's_sign": {"agree": 2, "disagree": 0}, "on_each_pair's_order": {"agree": 1, "disagree": 0}, "mean_difference": -23.5, "mean_absolute_difference_as_percent_of_the_mean_size": 2.0, "mean_absolute_difference_in_changes_between_members_as_percent_of_their_mean_size": 21.4}, "PBEsol against r²SCAN+rVV10": {"on_each_member's_sign": {"agree": 2, "disagree": 0}, "on_each_pair's_order": {"agree": 0, "disagree": 0, "too_close_to_tell": 1}, "mean_difference": 5.5, "mean_absolute_difference_as_percent_of_the_mean_size": 0.5, "mean_absolute_difference_in_changes_between_members_as_percent_of_their_mean_size": 50.0}}}, {"quantity": "the harmonic wavenumber of the mean umbrella of CH₃ on M, after the step, in cm⁻¹", "methods_and_checks": ["Plane-wave PAW DFT on slabs in VASP 6.6.1, with each method's force constants at its own minimum, for the atoms around the named group alone. In the quantity's name, M stands for an added group's central atom, A for one of the face's own atoms other than C, N, O or a chalcogen, and Hal for a halogen. A mean is over r²SCAN+rVV10's modes of that motion, by our code's assignment, whatever their phase or intensity, so neither it nor a highest mode need be where a member's band peaks. The other methods' modes are matched to those. Anharmonicity, which these values lack, lowers a stretch of H by about 4%, or more if it's hydrogen-bonded. Against 27 measured bands of groups on oxides and nitrides, mostly as powders or films, r²SCAN+rVV10's wavenumbers (with anharmonicity for stretches of H, and otherwise harmonic) are a median 1.5% off, or 27 cm⁻¹, with 11 too high. 25 are within 6%, and the worst is 9% off. Of 24 differences of 20 cm⁻¹ or more between like bands, 19 have the right sign, and their median error is 60%. 2 more measured bands couldn't be matched with a calculated one. 1 hadn't finished, and couldn't turn the verdict. That missed our marks, which were a median of 2.5%, nine in ten within 6%, four signs in five, and differences to 50%."], "members": [{"member": "SiMe₂(NMe₂)₂", "note": "Here it's the mean umbrella of CH₃ on Si. Its own record lists a doubt.", "r²SCAN+rVV10": 1286.0, "rev-vdW-DF2": 1253.0, "PBEsol": 1226.0}, {"member": "SiMe₃(NMe₂)", "note": "Here it's the mean umbrella of CH₃ on Si. Its own record lists a doubt.", "r²SCAN+rVV10": 1255.0, "rev-vdW-DF2": 1224.0, "PBEsol": 1198.0}], "agreement": {"margin": 10.0, "all methods": {"on_each_member's_sign": {"agree": 2, "disagree": 0}, "on_each_pair's_order": {"agree": 1, "disagree": 0}}, "rev-vdW-DF2 against r²SCAN+rVV10": {"on_each_member's_sign": {"agree": 2, "disagree": 0}, "on_each_pair's_order": {"agree": 1, "disagree": 0}, "mean_difference": -32.0, "mean_absolute_difference_as_percent_of_the_mean_size": 2.5, "mean_absolute_difference_in_changes_between_members_as_percent_of_their_mean_size": 6.5}, "PBEsol against r²SCAN+rVV10": {"on_each_member's_sign": {"agree": 2, "disagree": 0}, "on_each_pair's_order": {"agree": 1, "disagree": 0}, "mean_difference": -58.5, "mean_absolute_difference_as_percent_of_the_mean_size": 4.6, "mean_absolute_difference_in_changes_between_members_as_percent_of_their_mean_size": 9.7}}}, {"quantity": "the harmonic wavenumber of the highest heavy-atom stretch of O on three A and M, after the step, in cm⁻¹", "methods_and_checks": ["Plane-wave PAW DFT on slabs in VASP 6.6.1, with each method's force constants at its own minimum, for the atoms around the named group alone. In the quantity's name, M stands for an added group's central atom, A for one of the face's own atoms other than C, N, O or a chalcogen, and Hal for a halogen. A mean is over r²SCAN+rVV10's modes of that motion, by our code's assignment, whatever their phase or intensity, so neither it nor a highest mode need be where a member's band peaks. The other methods' modes are matched to those. Anharmonicity, which these values lack, lowers a stretch of H by about 4%, or more if it's hydrogen-bonded. Against 27 measured bands of groups on oxides and nitrides, mostly as powders or films, r²SCAN+rVV10's wavenumbers (with anharmonicity for stretches of H, and otherwise harmonic) are a median 1.5% off, or 27 cm⁻¹, with 11 too high. 25 are within 6%, and the worst is 9% off. Of 24 differences of 20 cm⁻¹ or more between like bands, 19 have the right sign, and their median error is 60%. 2 more measured bands couldn't be matched with a calculated one. 1 hadn't finished, and couldn't turn the verdict. That missed our marks, which were a median of 2.5%, nine in ten within 6%, four signs in five, and differences to 50%."], "members": [{"member": "SiMe₂(NMe₂)₂", "note": "Here it's the highest heavy-atom stretch of O on three Al and Si. Its own record lists a doubt.", "r²SCAN+rVV10": 791.0, "rev-vdW-DF2": 761.0, "PBEsol": 758.0}, {"member": "SiMe₃(NMe₂)", "note": "Here it's the highest heavy-atom stretch of O on three Al and Si. Its own record lists a doubt.", "r²SCAN+rVV10": 712.0, "rev-vdW-DF2": 685.0, "PBEsol": 685.0}], "agreement": {"margin": 10.0, "all methods": {"on_each_member's_sign": {"agree": 2, "disagree": 0}, "on_each_pair's_order": {"agree": 1, "disagree": 0}}, "rev-vdW-DF2 against r²SCAN+rVV10": {"on_each_member's_sign": {"agree": 2, "disagree": 0}, "on_each_pair's_order": {"agree": 1, "disagree": 0}, "mean_difference": -28.5, "mean_absolute_difference_as_percent_of_the_mean_size": 3.8, "mean_absolute_difference_in_changes_between_members_as_percent_of_their_mean_size": 3.8}, "PBEsol against r²SCAN+rVV10": {"on_each_member's_sign": {"agree": 2, "disagree": 0}, "on_each_pair's_order": {"agree": 1, "disagree": 0}, "mean_difference": -30.0, "mean_absolute_difference_as_percent_of_the_mean_size": 4.0, "mean_absolute_difference_in_changes_between_members_as_percent_of_their_mean_size": 7.6}}}]}